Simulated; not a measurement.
{"formula": "Y2Ag2In", "space_group": "P4/mbm", "property": "relaxed structure and formation energy", "method": {"name": "r²SCAN", "program": "dft", "known_error": "On alloys and other crystals with few anions or none in our tests, it missed measured formation enthalpies by 0.05 eV per atom and volumes by 1.5% on average. Its competing phases and elements may have used any of our builds. Put on one zero, their energies agreed within 0.13 meV per atom in nine of ten, but about one magnetic run in fifty ended in another state."}, "notes": ["A learned potential took the relaxation's first steps, and DFT finished it. No distortion of lower symmetry was looked for, except any that an order of spins or orbitals brings, so the crystal may be unstable against one.", "The hull is built from a list of measured and predicted phases of these elements, in the same method. Most of those were relaxed by a learned potential and then loosely by DFT, which in a few left the potential's cell as it was.", "In our tests the cohesive energies of 22 transition metals missed by 0.4 eV per atom on average, and a compound carries its elements' errors in proportion.", "The states at the Fermi level are averaged over about 0.1 eV.", "The formation energy is relative to hcp Y (ferromagnetic in r²SCAN, unlike the real metal; the moments lower that metal by about 40 meV per Y atom), fcc Ag and tetragonal In.", "Our list of phases has no other structure of this formula, so none was compared."], "values": {"formation_energy_eV_per_atom": -0.438, "energy_above_hull_meV_per_atom": 8, "cohesive_energy_eV_per_atom": 3.71, "band_gap_eV": 0.0, "states_at_fermi_level_per_eV_per_atom": 0.78, "unenhanced_sommerfeld_coefficient_mJ_per_K2_per_mol_of_atoms": 1.83, "density_g_per_cm3": 7.09, "volume_Å3_per_atom": 23.83, "magnetic_order": "none", "dimensions_of_bonding": 3, "is_polar": false, "nearest_neighbours_Å": {"Ag–Ag": 2.8, "Y–Ag": 2.96, "Ag–In": 3.08}, "neighbours": {"Y": "6 Ag (2 at 2.96 and 4 at 3.06 Å) and 4 In at 3.49 Å", "Ag": "1 Ag at 2.80 Å, 6 Y (2 at 2.96 and 4 at 3.06 Å) and 2 In at 3.08 Å", "In": "4 Ag at 3.08 Å and 8 Y at 3.49 Å"}, "shortest_distances_of_other_pairs_Å": {"Y–Y": 3.8, "In–In": 3.9}, "lowest_mixture_of_other_formulas": [{"formula": "Y2AgIn", "space_group": "Fm-3m", "share_of_atoms": 0.4, "formation_energy_eV_per_atom": -0.495, "structure_is_by_analogy": true}, {"formula": "YAg2", "space_group": "I4/mmm", "share_of_atoms": 0.3, "formation_energy_eV_per_atom": -0.315, "structure_is_from": "the Materials Project"}, {"formula": "YAgIn", "space_group": "P-62m", "share_of_atoms": 0.3, "formation_energy_eV_per_atom": -0.513, "structure_is_by_analogy": true}], "energy_above_that_mixture_meV_per_atom": 8}, "structure": {"cell": {"a": 7.813, "c": 3.904}, "sites": [["Y", "4g", 0.1722, 0.6722, 0], ["Ag", "4h", 0.3734, 0.8734, 0.5], ["In", "2b", 0, 0, 0.5]], "relaxed_in": "r²SCAN", "before_relaxation": {"source": "a calculated one from the Alexandria database", "space_group": "P4/mbm", "cell": {"a": 7.922, "c": 3.866}, "sites": [["Y", "4g", 0.1706, 0.6706, 0], ["Ag", "4h", 0.3732, 0.8732, 0.5], ["In", "2b", 0, 0, 0.5]]}}, "notes_on_the_results": {"notes": ["The relaxed crystal is itself among the listed phases, one built by analogy with a form of Y₂Au₂In.", "No lower state came from starting with parallel or opposed spins. The first, coarse run had moments, which died in the relaxation."]}, "run_times": {"relaxation_and_ground_state": ["The learned potential PET-MAD, first guess at the structure, which DFT may not use (10 atoms): 12 s on 4 vCPUs (AMD EPYC).", "r²SCAN single point, 9 runs (10 atoms): from 8 s (192 k-points, light settings) to 31 s (160 k-points, spin-polarised, light settings) on 4 vCPUs (AMD EPYC), summing to 2.5 min.", "r²SCAN single point, 3 runs (20 atoms, 96 k-points, spin-polarised, light settings): 10 to 23 s each on 16 vCPUs (AMD EPYC), summing to 48 s.", "r²SCAN relaxation, 2 runs (10 atoms, 160 k-points, spin-polarised, 4 steps): 16 to 20 s each on 16 vCPUs (AMD EPYC).", "r²SCAN single point with band energies (10 atoms, 180 k-points, bands at 118 k-points): 10 s on 16 vCPUs (AMD EPYC).", "Together these used 36 vCPU-minutes."]}}